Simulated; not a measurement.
{"subject": "A step of wet etching: the Si–F bond of SiH(SiH₃)₂–F, attacked in water by H₃O⁺ (hydrolysis), with 3 further water molecules", "context": "The cluster is a free molecule that stands for one site of silicon after a halogen's etch, with no lattice to hold it. The etchant is met in acid baths. Clusters and etchants are crossed systematically, so this needn't be a workable etch, and one step's rate isn't a film's etch rate.", "cluster_smiles": "[SiH3][SiH:1]([SiH3])[F:2]", "etchant_smiles": "[OH3+:3]", "numbered_atoms": "1 is the centre, 2 leaves it, and 3 or an atom like it attacks. Protons on N, O, S and halogens are free to move, so the names are of the starting forms.", "total_charge": 1, "method": {"search": "A learned potential (OrbMol-v2), with a correction for the solvent that we fitted to DFT, searched at random for the complexes, intermediates and saddles, with protons passing directly or by way of the other molecules. It kept only paths on which the named etchant breaks the named bond, though a water may bind the centre too, and which leave the cluster's other bonds whole. So an attack by another of the molecules, on another bond or on a capping group may be faster. Most of that search ran on a quicker network that we taught to copy the potential, which then refined the lowest. All structures are closed shells, so no path by way of radicals, or of the solid's own electrons and holes, was searched.", "structures_and_vibrations": "B3LYP-D4 in PySCF, in a C-PCM continuum of water with SMD's radii (but at least 2 Å for metals), then converged the lowest candidates, followed each saddle downhill to both its ends by relaxations in short steps, and gave the vibrations, by differences of its forces. Its basis is def2-SVP on H to F, and def2-TZVP on heavier atoms without the main groups' f functions, with diffuse functions on N, chalcogens and halogens. Every structure, vibration and energy here is from DFT or beyond. ", "energies": "Final energies are single points by PySCF, in the def2-TZVPD basis with density fitting, in SMD's continuum of water at 25 °C, with SMD18's radii for Br and I and at least 2 Å for each metal. Elements past Kr have def2's scalar-relativistic core potentials, and there is no other relativity, no spin–orbit coupling and no counterpoise correction. The second continuum is C-PCM, with 1.2 times the van der Waals radii (1.32 Å for H, and at least 2.4 Å for metals) and no surface tensions. The values in a vacuum are on the same structures. There most ions with two or more negative charges don't bind their last electrons, which only the basis holds in. CCSD(T) is a composite estimate of its basis limit in a vacuum, with ωB97M-V's solvation energy added: Hartree–Fock in quadruple zeta, MP2's correlation extrapolated from triple and quadruple zeta (both by PySCF), and Psi4's DLPNO-CCSD(T) less its local MP2 in triple zeta, with its normal cut-offs, but for a tight one on pairs and looser ones on triples. The bases are jun-cc-pV(n+d)Z for H, B to F and Al to Cl, cc-pwCVnZ for the d block, and aug-cc-pwCVnZ less its highest diffuse shell for the heavier p block, with core potentials from Cu on. The d block's outer cores and the heavier p block's d shells are correlated, and other cores are frozen. On 14 small reactions of ours, the local approximation was 0.014 eV (0.6% of their mean size) from canonical CCSD(T) on average, and at most 0.04 eV (3%), and bound every complex a little too weakly.", "charges_and_bond_orders": "Charges, Wiberg's bond orders (both in intrinsic atomic orbitals) and frontier levels are ωB97M-V's in SMD. Atoms are numbered by their lines in that point's own structure, and angles are in degrees.", "free_energies": "A free energy adds to each method's energy the zero-point and thermal terms of a rigid rotor and harmonic oscillator, with Grimme's free-rotor entropy for soft modes, at 1 mol/L. Each state is the lowest arrangement that was found for it, with no symmetry number or entropy of conformers, so values are for one bond. Changes of conformer and of hydrogen bonds, the moves of protons away from an intermediate's centre or within the reactants' and products' complexes, and a metal's uptake of water are all taken to be fast.", "barriers_and_rates": "The barrier is the largest rise in free energy along the path, from the separate reactants, their complex, or any intermediate that is reached before that rise's top. B3LYP-D4, with estimated thermal terms, judges which minima off the path are so reached. But where such a minimum seemed deep enough to raise the barrier, and its way in lay within about 30 kJ/mol of that top, ωB97M-V at 25 °C settles it for all methods. Every method's barrier is along the path that is lowest by ωB97M-V, which needn't be its own lowest. Rates are Eyring's, with no tunnelling or recrossing. The continuum is that of pure water at 25 °C at every temperature, which is a rough stand-in for a hot or concentrated bath, and its own entropy is counted in the energy. Bringing molecules together costs a gas's entropy here, so a barrier from the separate reactants probably grows too fast with temperature, by roughly 15 kJ/mol in 100 K, and these rates give no reliable activation energy."}, "known_errors": "These calculations missed their check against measurements, in every method. On 31 measured rates of molecules in water, ωB97M-V's barriers are 13 kJ/mol (17%) off on average, which is over a hundredfold in rate. It orders 49 of 53 clearly different pairs of molecules' rates rightly, but its differences are about as far off as the measured ones are large. Against 19 etch rates of Si, Ge and their compounds, each taken as one site's barrier, it's 27 kJ/mol (30%) off, and orders only 16 of 21 clear pairs rightly, so it doesn't predict selectivities. Its 22 activation energies are 30 kJ/mol (51%) too low on average. No molecule tested an oxidation, fluoride's attack on Si, or any bond of Si or Ge but Si–O, and nothing tested HfO₂, ZrO₂, a low-k film or any III–V compound but AlN. H₃O⁺ has to stay beside the bond, and one of its own few waters attacks, so its barrier is probably higher than in a bath. Water's own path also runs in such a bath, so a barrier above water's doesn't mean that this etchant slows the step. In our own tests, three new searches in place of the one, with an earlier and less thorough way of following them up, moved 102 barriers by 4 kJ/mol (6%) on average, 13 of them by over 10, and by at most 26. Converging and vibrating the structures again in a triple-zeta basis on every atom moved 21 smaller cases' barriers by 1.2 kJ/mol (1.4%) on average, and by at most 4. The forces leave out the grid's response. Adding it, on a finer grid, moved 34 structures' free energies by 0.3 kJ/mol on average (0.4% of a typical barrier), and by at most 3.", "separate_reactants": {"about": "The zero of every level is the cluster alone at 1 mol/L, and the etchant together with its waters at 1 mol/L, each in the continuum.", "cluster": {"centre": "Si2", "centre's_charge": 0.74, "centre's_neighbours": [{"atoms": "Si2–F1", "group": "F, which leaves", "length_ang": 1.648, "bond_order": 0.59, "charge": -0.6, "hydrogen_bonds_accepted": 0}, {"atoms": "Si2–Si3", "group": "SiH₃", "length_ang": 2.352, "bond_order": 0.97, "charge": 0.37, "angle_from_the_leaving_atom": 108}, {"atoms": "Si2–Si4", "group": "SiH₃", "length_ang": 2.352, "bond_order": 0.97, "charge": 0.37, "angle_from_the_leaving_atom": 108}, {"atoms": "Si2–H5", "group": "H", "length_ang": 1.486, "bond_order": 0.92, "charge": -0.14, "angle_from_the_leaving_atom": 106}], "highest_filled_eV": -9.706, "lowest_empty_eV": 0.716}, "etchant_with_its_waters": {"molecules": "H₃O⁺ + 3 H₂O", "highest_filled_eV": -12.24, "imaginary_modes_counted_as_real_per_cm": ["30i"]}}, "mechanism": "associative: the centre takes a new group, and the bond breaks afterwards", "lowest_path_found": [{"point": "the reactants' complex", "molecules": "Si₃H₇F + H₃O⁺ + 3 H₂O", "energy_without_thermal_terms_by_ωB97M-V_kJ_per_mol": -22.2, "centre": "Si2", "centre's_charge": 0.71, "centre's_neighbours": [{"atoms": "Si2–F4", "group": "F, which leaves", "length_ang": 1.659, "bond_order": 0.58, "charge": -0.58, "hydrogen_bonds_accepted": 1}, {"atoms": "Si2–Si1", "group": "SiH₃", "length_ang": 2.353, "bond_order": 0.98, "charge": 0.38, "angle_from_the_leaving_atom": 108}, {"atoms": "Si2–Si3", "group": "SiH₃", "length_ang": 2.353, "bond_order": 0.98, "charge": 0.38, "angle_from_the_leaving_atom": 109}, {"atoms": "Si2–H12", "group": "H", "length_ang": 1.486, "bond_order": 0.93, "charge": -0.13, "angle_from_the_leaving_atom": 105}], "imaginary_modes_counted_as_real_per_cm": ["68i"]}, {"point": "held point 1", "what": "No lower saddle was found for this part, in which Si2–O7 forms. In its place this is the structure relaxed with Si2–O7 held apart, from which DFT falls to the bonded side when it's let go.", "force_left_on_that_bond_eV_per_ang": 0.14, "free_energy_at_25_C_kJ_per_mol": {"ωB97M-V": 71.8, "PBE0-D3(BJ)": 73.6, "r²SCAN-D4": 74.3, "LC-ωPBE-D3(BJ)": 71.2, "CCSD(T)": 76.4, "ωB97M-V in C-PCM": 88.9}, "energy_without_thermal_terms_by_ωB97M-V_kJ_per_mol": 13.7, "centre": "Si2", "centre's_charge": 0.7, "centre's_neighbours": [{"atoms": "Si2–F4", "group": "F, which leaves", "length_ang": 1.677, "bond_order": 0.55, "charge": -0.57, "hydrogen_bonds_accepted": 1}, {"atoms": "Si2–Si1", "group": "SiH₃", "length_ang": 2.357, "bond_order": 0.97, "charge": 0.38, "angle_from_the_leaving_atom": 105}, {"atoms": "Si2–Si3", "group": "SiH₃", "length_ang": 2.354, "bond_order": 0.98, "charge": 0.38, "angle_from_the_leaving_atom": 105}, {"atoms": "Si2–O7", "group": "OH₂", "length_ang": 3.365, "bond_order": 0.03, "charge": -0.82, "hydrogen_bonds_accepted": 0, "angle_from_the_leaving_atom": 175}, {"atoms": "Si2–H12", "group": "H", "length_ang": 1.483, "bond_order": 0.93, "charge": -0.12, "angle_from_the_leaving_atom": 104}]}, {"point": "intermediate 1", "what": "an adduct", "molecules": "Si₃H₉OF + H₃O⁺ + 2 H₂O", "free_energy_at_25_C_kJ_per_mol": {"ωB97M-V": 57.4, "PBE0-D3(BJ)": 62.8, "r²SCAN-D4": 62.2, "LC-ωPBE-D3(BJ)": 58.8, "CCSD(T)": 66.4, "ωB97M-V in C-PCM": 68.1}, "energy_without_thermal_terms_by_ωB97M-V_kJ_per_mol": -2.0, "centre": "Si2", "centre's_charge": 0.69, "centre's_neighbours": [{"atoms": "Si2–F4", "group": "F, which leaves", "length_ang": 1.732, "bond_order": 0.47, "charge": -0.59, "hydrogen_bonds_accepted": 1}, {"atoms": "Si2–Si1", "group": "SiH₃", "length_ang": 2.347, "bond_order": 0.98, "charge": 0.38, "angle_from_the_leaving_atom": 100}, {"atoms": "Si2–Si3", "group": "SiH₃", "length_ang": 2.347, "bond_order": 0.98, "charge": 0.37, "angle_from_the_leaving_atom": 100}, {"atoms": "Si2–O5", "group": "OH₂", "length_ang": 2.341, "bond_order": 0.2, "charge": -0.75, "hydrogen_bonds_accepted": 0, "angle_from_the_leaving_atom": 175}, {"atoms": "Si2–H12", "group": "H", "length_ang": 1.477, "bond_order": 0.93, "charge": -0.13, "angle_from_the_leaving_atom": 97}]}, {"point": "saddle 1", "what": "Between the two ends of its descents, Si2–F4 breaks, H16 moves from O6 to F4 and H24 moves from O8 to O5.", "unstable_mode_per_cm": "156i", "that_mode_mostly_changes": ["Si2–F4", "O6–H16", "F4–H16"], "free_energy_at_25_C_kJ_per_mol": {"ωB97M-V": 87.1, "PBE0-D3(BJ)": 87.0, "r²SCAN-D4": 84.8, "LC-ωPBE-D3(BJ)": 85.9, "CCSD(T)": 99.6, "ωB97M-V in C-PCM": 91.8}, "energy_without_thermal_terms_by_ωB97M-V_kJ_per_mol": 24.5, "centre": "Si2", "centre's_charge": 0.59, "centre's_neighbours": [{"atoms": "Si2–F4", "group": "FH, which leaves", "length_ang": 2.307, "bond_order": 0.16, "charge": -0.56, "hydrogen_bonds_accepted": 0}, {"atoms": "Si2–Si1", "group": "SiH₃", "length_ang": 2.347, "bond_order": 0.98, "charge": 0.4}, {"atoms": "Si2–Si3", "group": "SiH₃", "length_ang": 2.344, "bond_order": 0.98, "charge": 0.42, "angle_from_the_leaving_atom": 86}, {"atoms": "Si2–O8", "group": "OH₂", "length_ang": 1.84, "bond_order": 0.49, "charge": -0.7, "hydrogen_bonds_accepted": 0, "angle_from_the_leaving_atom": 168}, {"atoms": "Si2–H12", "group": "H", "length_ang": 1.471, "bond_order": 0.94, "charge": -0.12, "angle_from_the_leaving_atom": 78}], "other_changing_bonds": [{"atoms": "F4–H16", "length_ang": 1.109, "bond_order": 0.44}, {"atoms": "O5–H24", "length_ang": 1.44, "bond_order": 0.24}, {"atoms": "O6–H16", "length_ang": 1.252, "bond_order": 0.38}, {"atoms": "O8–H24", "length_ang": 1.063, "bond_order": 0.59}]}, {"point": "the products' complex", "molecules": "Si₃H₈O + F⁻ + 2 H₃O⁺ + H₂O", "energy_without_thermal_terms_by_ωB97M-V_kJ_per_mol": 7.7, "centre": "Si2", "centre's_charge": 0.67, "centre's_neighbours": [{"atoms": "Si2–F4", "group": "F, which leaves", "length_ang": 4.815, "bond_order": 0, "charge": -0.6, "hydrogen_bonds_accepted": 2}, {"atoms": "Si2–Si1", "group": "SiH₃", "length_ang": 2.355, "bond_order": 0.96, "charge": 0.35}, {"atoms": "Si2–Si3", "group": "SiH₃", "length_ang": 2.353, "bond_order": 0.97, "charge": 0.37}, {"atoms": "Si2–O5", "group": "OH", "length_ang": 1.691, "bond_order": 0.7, "charge": -0.85, "hydrogen_bonds_accepted": 1}, {"atoms": "Si2–H12", "group": "H", "length_ang": 1.485, "bond_order": 0.93, "charge": -0.13}]}], "barrier": {"range_over_the_methods_kJ_per_mol": 14.8, "that_range_as_percent_of_ωB97M-V's_barrier": 17, "by_ωB97M-V_it_runs": "from the separate reactants to saddle 1", "its_parts_by_ωB97M-V_kJ_per_mol": {"energy_in_a_vacuum": 26.1, "the_continuum": -1.7, "zero_point_energy": 5.0, "thermal_enthalpy": -4.7, "minus_T_times_entropy": 62.4}, "the_same_rise_by_the_structures'_B3LYP-D4_kJ_per_mol": 91.2}, "rates": [{"celsius": 25, "barrier_by_ωB97M-V_kJ_per_mol": 87.1, "log10_of_the_rate_per_second_with_1_mol_per_L_of_etchant": {"ωB97M-V": -2.5, "PBE0-D3(BJ)": -2.4, "r²SCAN-D4": -2.1, "LC-ωPBE-D3(BJ)": -2.3, "CCSD(T)": -4.7, "ωB97M-V in C-PCM": -3.3}, "log10_of_the_dilute_rate_constant_from_the_separate_reactants_by_ωB97M-V_L_per_mol_s": -2.5}, {"barrier_by_ωB97M-V_kJ_per_mol": 98.4, "log10_of_the_rate_per_second_with_1_mol_per_L_of_etchant": {"ωB97M-V": -1.7, "PBE0-D3(BJ)": -1.7, "r²SCAN-D4": -1.3, "LC-ωPBE-D3(BJ)": -1.5, "CCSD(T)": -3.5, "ωB97M-V in C-PCM": -2.4}}, {"celsius": 160, "barrier_by_ωB97M-V_kJ_per_mol": 114.6, "log10_of_the_rate_per_second_with_1_mol_per_L_of_etchant": {"ωB97M-V": -0.9, "PBE0-D3(BJ)": -0.8, "r²SCAN-D4": -0.6, "LC-ωPBE-D3(BJ)": -0.7, "CCSD(T)": -2.4, "ωB97M-V in C-PCM": -1.4}}], "another_path": {"mechanism": "direct: no adduct of the new group was found to lie on the path", "points": ["the reactants' complex", {"point": "held point 2", "what": "No lower saddle was found for this part, in which Si2–O8 forms, Si2–F4 breaks, H20 moves from O6 to O7 and H22 moves from O7 to F4. In its place this is the structure relaxed with Si2–F4 held apart, from which DFT falls to the bonded side when it's let go.", "force_left_on_that_bond_eV_per_ang": 0.07, "free_energy_at_25_C_kJ_per_mol": {"ωB97M-V": 97.6, "PBE0-D3(BJ)": 94.5, "r²SCAN-D4": 96.8, "LC-ωPBE-D3(BJ)": 94.6, "CCSD(T)": 102.3, "ωB97M-V in C-PCM": 103.2}, "energy_without_thermal_terms_by_ωB97M-V_kJ_per_mol": 42.7, "centre": "Si2", "centre's_charge": 0.61, "centre's_neighbours": [{"atoms": "Si2–F4", "group": "FH, which leaves", "length_ang": 3.278, "bond_order": 0, "charge": -0.57, "hydrogen_bonds_accepted": 0}, {"atoms": "Si2–Si1", "group": "SiH₃", "length_ang": 2.353, "bond_order": 0.98, "charge": 0.4, "angle_from_the_leaving_atom": 67}, {"atoms": "Si2–Si3", "group": "SiH₃", "length_ang": 2.349, "bond_order": 0.98, "charge": 0.41, "angle_from_the_leaving_atom": 100}, {"atoms": "Si2–O8", "group": "OH₂", "length_ang": 1.766, "bond_order": 0.59, "charge": -0.71, "hydrogen_bonds_accepted": 0, "angle_from_the_leaving_atom": 153}, {"atoms": "Si2–H12", "group": "H", "length_ang": 1.476, "bond_order": 0.95, "charge": -0.1, "angle_from_the_leaving_atom": 63}]}, "the products' complex"], "barrier_at_25_C_kJ_per_mol": {"ωB97M-V": 97.6, "PBE0-D3(BJ)": 94.5, "r²SCAN-D4": 96.8, "LC-ωPBE-D3(BJ)": 94.6, "CCSD(T)": 102.3, "ωB97M-V in C-PCM": 103.2}}, "net_reaction": {"about": "That bond's reaction with the neutral reagent, between separate molecules in the continuum with no explicit water, each at 1 mol/L but for water, which is pure. Against eight measured equilibria, ωB97M-V's net reactions are 28 kJ/mol (109%) too favourable for the four in which HF replaces a borate's OH, and 6 (47%) off on average for the rest. Against the NBS tables (Wagman et al., J. Phys. Chem. Ref. Data 11, Suppl. 2, 1982), ωB97M-V in SMD hydrates a lone HF 14 kJ/mol (43%) too weakly, and a water 4 kJ/mol (16%) too strongly, which by itself makes the side with HF too high.", "smiles": "F[SiH]([SiH3])[SiH3] + O >> F + O[SiH]([SiH3])[SiH3]", "free_energy_at_25_C_kJ_per_mol": {"ωB97M-V": 32.0, "PBE0-D3(BJ)": 29.0, "r²SCAN-D4": 32.1, "LC-ωPBE-D3(BJ)": 30.5, "CCSD(T)": 31.5, "ωB97M-V in C-PCM": 29.2}, "energy_without_thermal_terms_by_ωB97M-V_kJ_per_mol": 40.6}, "starts_in_the_search": 11073, "series": ["Si–F, with H or SiH₃ on the centre, in which what changes is the number of SiH₃ groups on the centre", "SiH(SiH₃)₂–F with each etchant"], "structures_ang": {"the separate cluster": ["F -0.343 1.756 -1.430", "Si 0.253 0.349 -0.811", "Si -1.535 -1.158 -0.560", "Si 1.355 0.847 1.206", "H 1.220 -0.153 -1.822", "H -0.989 -2.445 -0.057", "H -2.519 -0.628 0.420", "H -2.216 -1.387 -1.861", "H 1.949 -0.410 1.734", "H 0.391 1.387 2.200", "H 2.435 1.843 0.982"], "the reactants' complex": ["Si 1.393 -0.662 2.273", "Si 2.044 -0.173 0.066", "Si 1.410 -1.806 -1.505", "F 1.362 1.274 -0.374", "O -2.182 0.931 -0.296", "O -0.744 1.063 -2.427", "O -2.366 -1.524 0.469", "O -0.754 2.290 1.361", "H 1.762 0.449 3.187", "H 2.109 -1.898 2.685", "H -0.070 -0.899 2.348", "H 3.510 0.064 -0.001", "H 2.162 -3.047 -1.181", "H 1.748 -1.369 -2.884", "H -0.045 -2.084 -1.418", "H 0.091 1.466 -2.133", "H -1.646 0.971 -1.167", "H -1.655 1.472 0.394", "H -1.092 1.662 -3.107", "H -1.807 -2.091 -0.087", "H -2.230 -0.044 0.014", "H -2.012 -1.634 1.367", "H 0.091 2.400 0.893", "H -1.079 3.191 1.522"], "held point 1": ["Si 1.676 -0.192 -1.165", "Si 1.074 -0.840 1.019", "Si -0.766 0.287 1.963", "F 0.571 -2.434 0.885", "O -0.099 3.365 -0.185", "O -1.474 -3.196 -0.681", "O 2.189 2.335 1.031", "O -2.098 -1.120 -1.830", "H 1.485 -1.365 -2.060", "H 0.799 0.908 -1.636", "H 3.095 0.236 -1.230", "H 2.231 -0.914 1.944", "H -0.339 1.555 2.603", "H -1.401 -0.592 2.980", "H -1.758 0.579 0.896", "H -0.487 2.669 -0.740", "H -0.795 3.580 0.456", "H -0.726 -3.014 -0.061", "H -1.748 -2.259 -1.180", "H -2.228 -3.508 -0.146", "H 1.397 2.726 0.596", "H 2.916 2.499 0.412", "H -1.533 -0.969 -2.608", "H -1.982 -0.337 -1.264"], "intermediate 1": ["Si 0.214 2.139 -0.288", "Si 1.525 0.234 0.113", "Si 0.434 -1.771 0.660", "F 2.040 -0.131 -1.500", "O 1.013 0.814 2.323", "O -1.723 -0.491 -2.004", "O 0.322 -0.591 -3.388", "O -1.525 0.614 3.231", "H -0.031 2.312 -1.744", "H -1.096 2.014 0.400", "H 0.895 3.361 0.219", "H 2.870 0.442 0.687", "H 0.379 -2.686 -0.511", "H 1.148 -2.465 1.765", "H -0.956 -1.497 1.108", "H -2.370 0.147 -2.349", "H 0.096 0.718 2.695", "H 1.612 0.423 2.978", "H -2.194 -1.340 -1.951", "H 1.066 -0.451 -2.736", "H 0.436 -1.473 -3.788", "H -0.596 -0.576 -2.825", "H -1.599 0.354 4.163", "H -1.960 -0.103 2.742"], "saddle 1": ["Si 0.749 1.548 1.312", "Si 0.349 -0.692 0.735", "Si 0.336 -2.277 2.462", "F -1.751 -0.101 1.487", "O 1.607 -0.068 -2.459", "O -2.784 0.828 -0.420", "O -0.805 1.358 -2.229", "O 1.870 -1.115 -0.209", "H -0.090 2.455 0.489", "H 2.180 1.884 1.086", "H 0.428 1.755 2.746", "H -0.495 -0.988 -0.432", "H 1.689 -2.872 2.612", "H -0.053 -1.616 3.732", "H -0.638 -3.354 2.150", "H -2.263 0.321 0.599", "H 0.747 0.422 -2.446", "H 1.523 -0.729 -3.165", "H -2.087 1.010 -1.112", "H -3.409 0.199 -0.821", "H -1.191 1.460 -3.115", "H -0.508 2.252 -1.990", "H 2.755 -0.979 0.176", "H 1.843 -0.704 -1.188"], "the products' complex": ["Si 0.252 2.401 0.287", "Si -1.593 0.942 0.173", "Si -2.369 0.356 2.315", "F 2.375 -0.288 -2.262", "O -1.157 -0.451 -0.680", "O 0.059 -0.285 -2.918", "O 0.444 -2.115 0.736", "O 2.650 -0.902 0.010", "H 0.747 2.731 -1.077", "H -0.129 3.661 0.979", "H 1.359 1.756 1.044", "H -2.678 1.560 -0.631", "H -2.728 1.590 3.063", "H -3.562 -0.528 2.233", "H -1.296 -0.359 3.056", "H -0.134 -1.063 -3.471", "H -0.620 -1.119 -0.178", "H -0.482 -0.371 -2.045", "H 1.095 -0.298 -2.654", "H 0.261 -2.084 1.691", "H 1.814 -1.377 0.325", "H 0.425 -3.057 0.498", "H 2.747 -0.102 0.557", "H 2.520 -0.598 -1.051"], "held point 2": ["Si -1.611 -0.931 1.350", "Si -0.091 0.789 0.830", "Si -0.447 2.788 2.012", "F -2.750 0.807 -1.087", "O 2.755 -1.124 -0.351", "O 0.483 -1.955 -1.966", "O -1.412 -0.243 -2.842", "O 1.522 0.221 1.273", "H -2.916 -0.343 1.737", "H -1.051 -1.664 2.518", "H -1.782 -1.875 0.221", "H 0.134 1.007 -0.613", "H -0.439 2.501 3.469", "H -1.775 3.321 1.617", "H 0.614 3.775 1.690", "H 3.456 -0.612 -0.793", "H 3.195 -1.896 0.048", "H 1.280 -1.650 -1.490", "H 0.818 -2.498 -2.695", "H -0.682 -0.830 -2.505", "H -0.976 0.430 -3.388", "H -2.189 0.380 -1.802", "H 2.117 -0.390 0.573", "H 1.745 -0.006 2.194"]}, "run_times": ["search by a learned potential (OrbMol-v2) plus a model of solvation (24 atoms): 787 s on 32 vCPUs (AMD EPYC).", "convergence of saddles, with the descents to their ends, by B3LYP-D4 in C-PCM water, in PySCF, 3 runs (24 atoms): 507 to 701 s each on 8 vCPUs (AMD EPYC, Intel Xeon).", "relaxation of the lowest candidates by B3LYP-D4 in C-PCM water, in PySCF, 3 runs (24 atoms): 392 to 501 s each on 8 vCPUs (AMD EPYC, Intel Xeon).", "vibrations by B3LYP-D4 in C-PCM water, in PySCF, 6 runs (24 atoms): 389 to 582 s each on 16 vCPUs (AMD EPYC, Intel Xeon).", "search by a learned potential (OrbMol-v2) plus a model of solvation, 3 runs (11 to 13 atoms): 17 to 310 s each on 16 vCPUs (AMD EPYC).", "relaxation of the lowest candidates by B3LYP-D4 in C-PCM water, in PySCF, 5 runs (2 to 13 atoms): 12 to 125 s each on 4 vCPUs (AMD EPYC).", "vibrations by B3LYP-D4 in C-PCM water, in PySCF, 5 runs (2 to 13 atoms): 7 to 205 s each on 4 vCPUs (AMD EPYC, Intel Xeon).", "search by a learned potential (OrbMol-v2) plus a model of solvation, 2 runs (2 to 3 atoms): 10 to 11 s each on 4 vCPUs (AMD EPYC).", "def2-TZVPD single points in PySCF, in four functionals in SMD water, and in ωB97M-V also in C-PCM and a vacuum, 11 runs (2 to 24 atoms): 11 to 700 s each on 4 vCPUs (AMD EPYC)."]}